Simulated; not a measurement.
{"formula": "Ca2V(HPO4)2(PO4)·H2O", "space_group": "C2/c", "property": "orbital make-up of the electronic states", "method": {"name": "r²SCAN+U (U = 1 eV on V), with Löwdin's projections of the states", "program": "our DFT code", "known_error": "In our tests on eleven compounds of Cr to Ni, VASP's U, which acts on other orbitals than our DFT code's, gave the d states 1 to 9 points more of the valence edge, in one made the lowest empty state another band's, and moved the d states' centre up by up to 0.4 eV and the anion's p down by up to 0.6 in the five where those were compared, while another choice of orbitals often changes a share by 10 to 60% of itself."}, "notes": ["Our DFT code projects the states on free atoms' orbitals, made orthogonal by Löwdin's method, and our own script averages over energy, so counts and shares are approximate.", "A shell's centre is the mean energy of the middle 80% of its filled states, over all its element's atoms, and its marks are the means around their 10% and 90% points. Its count includes its share of the bonds, so a formally empty shell has one too.", "Energies are from the valence-band top, and states are counted down to −12 eV. A shell may have gaps between its marks, so its centre is a mean and needn't be a level. Weight in a distant band can pull a mark far out, and the centre too.", "The U lowers the filled states of the shell that it acts on and raises the empty ones, so these figures depend on its size.", "The shares of the highest filled and the lowest empty state are means over any states that are degenerate with them. Those within 0.3 eV can differ, since a flatter band nearby can outweigh that state.", "The rest of the states lies in shells that aren't named, such as most elements' outer s, or in no orbital, as between the atoms. Most metals' empty p shells aren't projected on, so their neighbours' counts and shares take in part of that weight.", "The empty d shell of Ca is projected on for the shares, and not for the counts.", "The d shell of Ca is wide enough to take in part of the neighbours' states, so its weight in the filled states can be too high.", "The remaining notes are on the crystal's structure and ground state.", "In our tests on oxides, the gap in r²SCAN with a U missed measured ones by 0.5 eV on average, and was about as often too wide as too narrow.", "r²SCAN+U can choose the wrong magnetic order, or give one to a crystal that really has none."], "caution": "Some of these results are doubtful; see the notes after them.", "values": {"filled_shells": {"V 3d": {"electrons_per_atom": 3.1, "centre_eV": -2.14, "lower_mark_eV": -6.9, "upper_mark_eV": -0.1}, "H 1s": {"electrons_per_atom": 0.4, "centre_eV": -9.19, "lower_mark_eV": -10.7, "upper_mark_eV": -5.5}, "P 3p": {"electrons_per_atom": 1.1, "centre_eV": -6.55, "lower_mark_eV": -8.7, "upper_mark_eV": -4.2}, "O 2p": {"electrons_per_atom": 5.1, "centre_eV": -4.44, "lower_mark_eV": -8.2, "upper_mark_eV": -2.2}}, "shares_within_0.3_eV_of_the_valence_band_top_percent": {"V 3d": 78, "O 2p": 19, "P 3p": 1, "the rest": 2}, "shares_within_0.3_eV_of_the_conduction_band_bottom_percent": {"V 3d": 85, "O 2p": 12, "P 3p": 1, "the rest": 2}, "shares_of_the_highest_filled_state_percent": {"V 3d": 76, "O 2p": 21, "P 3p": 1, "the rest": 2}, "shares_of_the_lowest_empty_state_percent": {"V 3d": 85, "O 2p": 11, "P 3p": 1, "the rest": 2}, "other_spins_edge_below_the_valence_band_top_eV": 1.46, "other_spins_edge_above_the_conduction_band_bottom_eV": 1.24, "top_and_bottom_have_opposite_spins": false}, "structure": {"cell": {"a": 7.499, "b": 15.507, "c": 9.109, "beta": 113.15}, "sites": [["Ca", "8f", 0.2277, 0.0089, 0.937], ["V", "4c", 0.25, 0.25, 0], ["H", "8f", 0.0785, 0.1362, 0.2115], ["H", "8f", 0.1156, 0.3052, 0.4521], ["P", "4e", 0, 0.6035, 0.25], ["P", "8f", 0.1714, 0.1515, 0.6507], ["O", "4e", 0, 0.0998, 0.25], ["O", "8f", 0.0396, 0.2238, 0.5524], ["O", "8f", 0.0357, 0.452, 0.6272], ["O", "8f", 0.0874, 0.0606, 0.6194], ["O", "8f", 0.1571, 0.3558, 0.4083], ["O", "8f", 0.1869, 0.3433, 0.8416], ["O", "8f", 0.2524, 0.334, 0.1683]], "relaxed_in": "r²SCAN+U (U = 1 eV on V)", "starting_structure": "a measured one from the Crystallography Open Database"}, "ground_state": {"method": "r²SCAN+U", "program": "our DFT code", "energy_above_hull_meV_per_atom": 6, "magnetic_order": "ferromagnetic", "kind_of_order_is_decided_in_this_method": false}, "notes_on_the_results": {"notes": ["What a shell has below the lowest energy that is counted, as in the 2s bands of N, O and F, is left out, so its count can be short. That limit may run through a band here, so the marks and centres of H 1s may depend on it.", "The remaining notes are on the crystal's structure and ground state.", "The magnetic order is undecided, since the lowest states are too close to rank with confidence.", "The electrons with a U may settle in several states, and this is the lowest that a search found in this cell."]}, "run_times": {"this_property": ["Our DFT code, r²SCAN+U single point with density of states, 2 runs (46 atoms, 48 k-points, 567-point k-mesh for the density of states, spin-polarised): 3.7 to 5.0 min each on 16 vCPUs (AMD EPYC).", "Of these, the runs added for the analysis of the shells (methods run: r²SCAN+U) used 59 vCPU-minutes.", "Of these, the runs added for the analysis of the band edges (methods run: r²SCAN+U) used 81 vCPU-minutes.", "A calculation may also rest on runs that weren't added for it."]}}